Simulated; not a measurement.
{"formula": "CsMgPuF6", "space_group": "Imma", "property": "Bader charges", "method": {"name": "r²SCAN+U (U = 1 eV on Pu), with Bader's analysis of the density", "program": "our DFT code", "known_error": "In our tests on over 100 crystals, our DFT code's and VASP's mean charges of an element differed by 0.01 e in the median, and by about 0.3 e at most, in perchlorates, where our DFT code's match a calculation with all the electrons."}, "notes": ["Sites are numbered by element in the order of the structure's list, and are given only where an element's atoms differ by 0.05 e or more.", "A Bader charge is not an oxidation state: in a salt it's usually smaller, and in an alloy it also counts how the atoms share the space.", "Our own script averages the atoms' charges, and gives any maximum of the density on a bond between two like atoms of a non-metal or metalloid to those atoms.", "The values leave out spin–orbit coupling.", "The remaining notes are on the crystal's structure and ground state.", "With spin–orbit coupling a gap in r²SCAN+U is usually too narrow, so it needn't be nearer the real one than the gap without.", "r²SCAN+U can choose the wrong magnetic order, or give one to a crystal that really has none."], "caution": "The crystal's structure or ground state is in some doubt; see the notes after the results.", "structure": {"cell": {"a": 7.446, "b": 7.975, "c": 10.243}, "sites": [["Cs", "4e", 0, 0.25, 0.5895], ["Mg", "4c", 0.25, 0.25, 0.25], ["Pu", "4a", 0, 0, 0], ["F", "4e", 0, 0.25, 0.1852], ["F", "4e", 0, 0.25, 0.8871], ["F", "16j", 0.236, 0.0705, 0.3841]], "relaxed_in": "r²SCAN+U (U = 1 eV on Pu)", "starting_structure": "a calculated one from the Alexandria database"}, "values": {"mean_charges_e": {"Cs": 0.93, "Mg": 1.79, "Pu": 2.33, "F": -0.84}, "charges_of_unlike_sites_e": {"F1": -0.88, "F2": -0.8, "F3": -0.85}, "mean_basin_volumes_Å3": {"Cs": 35.1, "Mg": 4.5, "Pu": 18.5, "F": 15.5}}, "ground_state": {"method": "r²SCAN+U", "program": "our DFT code", "energy_above_hull_meV_per_atom": 50, "magnetic_order": "ferromagnetic", "kind_of_order_is_decided_in_this_method": false}, "notes_on_the_results": {"notes": ["The remaining notes are on the crystal's structure and ground state.", "The ground state's moments on plutonium are the spins alone, without the orbital moments that spin–orbit coupling brings. The real moments on plutonium, and their order, may be quite different, or they may vanish.", "The magnetic order is undecided, since the lowest states are too close to rank with confidence."]}, "run_times": {"this_property": ["Our DFT code, r²SCAN+U single point with Bader charges (18 atoms, 128 k-points, spin-polarised): 52 s on 16 vCPUs (Intel Xeon)."]}}